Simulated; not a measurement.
{"formula": "Y2MnAlC", "space_group": "P4/mmm", "property": "relaxed structure and formation energy", "method": {"name": "r²SCAN", "program": "dft", "known_error": "On magnetic metals in our tests, it missed measured formation enthalpies by 0.08 eV per atom and volumes by 2% on average. Its competing phases and elements may have used any of our builds. Put on one zero, their energies agreed within 0.13 meV per atom in nine of ten, but about one magnetic run in fifty ended in another state."}, "notes": ["A learned potential took the relaxation's first steps, and DFT finished it. No distortion of lower symmetry was looked for, except any that an order of spins or orbitals brings, so the crystal may be unstable against one.", "The hull is built from a list of measured and predicted phases of these elements, in the same method. Most of those were relaxed by a learned potential and then loosely by DFT, which in a few left the potential's cell as it was.", "In our tests the cohesive energies of 22 transition metals missed by 0.4 eV per atom on average, and a compound carries its elements' errors in proportion.", "The states at the Fermi level are averaged over about 0.1 eV.", "Our list of phases has no other structure of this formula, so none was compared.", "r²SCAN can give a metal moments that are too large, or that the real one lacks, and can choose the wrong order."], "values": {"formation_energy_eV_per_atom": -0.43, "energy_above_hull_meV_per_atom": 13, "cohesive_energy_eV_per_atom": 4.97, "band_gap_eV": 0.0, "states_at_fermi_level_per_eV_per_atom": 0.39, "unenhanced_sommerfeld_coefficient_mJ_per_K2_per_mol_of_atoms": 0.91, "density_g_per_cm3": 4.65, "volume_Å3_per_atom": 19.4, "magnetic_order": "antiferromagnetic", "kind_of_order_is_decided_in_this_method": true, "net_moment_μB_per_formula_unit": 0.0, "dimensions_of_bonding": 3, "is_polar": false, "nearest_neighbours_Å": {"Mn–C": 1.98, "Y–C": 2.47, "Y–Al": 3.17}, "neighbours": {"Y": "2 C at 2.47 Å (180° apart), 4 Mn at 3.17 Å, 4 Al at 3.17 Å and 4 Y at 3.50 Å", "Mn": "2 C at 1.98 Å (180° apart), 8 Y at 3.17 Å and 4 Al at 3.50 Å", "Al": "8 Y at 3.17 Å and 4 Mn at 3.50 Å", "C": "2 Mn at 1.98 Å (180° apart) and 4 Y at 2.47 Å [CMn₂Y₄ octahedron]"}, "shortest_distances_of_other_pairs_Å": {"Mn–Mn": 3.96, "Al–Al": 3.96}, "lowest_mixture_of_other_formulas": [{"formula": "Y3AlC", "space_group": "Pm-3m", "share_of_atoms": 0.451, "formation_energy_eV_per_atom": -0.534, "structure_is_from": "the Materials Project"}, {"formula": "Y12Mn5C15", "space_group": "P-62m", "share_of_atoms": 0.234, "formation_energy_eV_per_atom": -0.444, "structure_is_from": "the Materials Project"}, {"formula": "Mn3Al", "space_group": "I4/mmm", "share_of_atoms": 0.19, "formation_energy_eV_per_atom": -0.186, "structure_is_from": "our own calculations"}, {"formula": "Y2MnAl3", "space_group": "R-3m", "share_of_atoms": 0.124, "formation_energy_eV_per_atom": -0.507, "structure_is_from": "Alexandria"}], "energy_above_that_mixture_meV_per_atom": 13}, "structure": {"cell": {"a": 4.949, "c": 3.959}, "sites": [["Y", "2e", 0, 0.5, 0.5], ["Mn", "1a", 0, 0, 0], ["Al", "1c", 0.5, 0.5, 0], ["C", "1b", 0, 0, 0.5]], "relaxed_in": "r²SCAN", "before_relaxation": {"source": "a calculated one from the Open Quantum Materials Database", "space_group": "P4/mmm", "cell": {"a": 4.956, "c": 3.754}, "sites": [["Y", "2e", 0, 0.5, 0.5], ["Mn", "1a", 0, 0, 0], ["Al", "1c", 0.5, 0.5, 0], ["C", "1b", 0, 0, 0.5]]}}, "notes_on_the_results": {"notes": ["The formation energy is relative to hcp Y (ferromagnetic in r²SCAN, unlike the real metal; the moments lower that metal by about 40 meV per Y atom), antiferromagnetic δ-Mn (lower in r²SCAN than its usual form), fcc Al and graphite."]}, "run_times": {"relaxation_and_ground_state": ["The learned potential PET-OMat, first guess at the structure, which DFT may not use (5 atoms): 12 s on 4 vCPUs (AMD EPYC).", "r²SCAN single point, 10 runs (spin-polarised): from 7 s (5 atoms, 96 k-points) to 17 s (10 atoms, 160 k-points, light settings) on 4 vCPUs (AMD EPYC), summing to 1.9 min.", "r²SCAN single point (10 atoms, 490 k-points, spin-polarised): 11 s on 16 vCPUs (AMD EPYC).", "r²SCAN relaxation, 2 runs (5 atoms, spin-polarised): 14 s (432 k-points, 6 steps) and 19 s (384 k-points, 4 steps) on 4 vCPUs (AMD EPYC).", "r²SCAN relaxation, 2 runs (10 atoms, spin-polarised, 5 steps): 13 s (192 k-points) and 15 s (210 k-points) on 16 vCPUs (AMD EPYC).", "r²SCAN single point with band energies (10 atoms, 490 k-points, bands at 144 k-points, spin-polarised): 15 s on 16 vCPUs (AMD EPYC).", "Together these used 25 vCPU-minutes."]}}